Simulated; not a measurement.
{"formula": "La5Ge3", "space_group": "P6_3/mcm", "property": "relaxed structure and ground state", "method": {"name": "r²SCANh", "program": "dft", "in_general": "The crystal is relaxed with density functional theory in a plane-wave PAW code, using r²SCANh, a hybrid of r²SCAN with a tenth of exact exchange, with spin. DFT starts from a learned potential's guess (PET-MAD or PET-OMat) where that lies near the starting structure, and from the starting structure too where the guess goes far. A few collinear magnetic orders are tried wherever a moment survives, and the relaxation keeps the starting symmetry unless such an order lowers it. All this is at 0 K, for perfectly ordered crystals, without zero-point energy, spin–orbit coupling, a Hubbard U or long-range dispersion forces. Here r²SCAN relaxes each crystal first and searches its magnetic orders. r²SCANh then relaxes it again on a coarser k-mesh, and its energy is corrected to the usual mesh by the change that r²SCAN shows between the two. That leaves an error of about 2 meV per atom in an insulator, and up to 20 in a metal. Where both functionals give a crystal no moments and a gap of over 0.15 eV, and r²SCAN shows that the coarser mesh displaces its structure, that is corrected in the same way."}, "notes": ["r²SCANh began from r²SCAN's result, and ran on a coarser k-mesh. Its energy is corrected to the usual mesh by the change that r²SCAN shows between the two, which in a metal leaves it uncertain by 5 to 20 meV per atom."], "structure": {"cell": {"a": 9.03, "c": 6.958}, "sites": [["La", "4d", "1/3", "2/3", 0], ["La", "6g", 0.2498, 0, 0.25], ["Ge", "6g", 0.6088, 0, 0.25]], "relaxed_in": "r²SCANh", "starting_structure": "a calculated one from the Materials Project", "before_relaxation": {"space_group": "P6_3/mcm", "cell": {"a": 9.016, "c": 6.963}, "sites": [["La", "4d", "1/3", "2/3", 0], ["La", "6g", 0.2494, 0, 0.25], ["Ge", "6g", 0.6082, 0, 0.25]]}}, "values": {"volume_Å3_per_atom": 30.71, "density_g_per_cm3": 6.17, "formation_energy_eV_per_atom": -0.86, "band_gap_eV": 0.0, "magnetic_order": "ferromagnetic", "net_spin_moment_μB_per_formula_unit": 1.58, "largest_atomic_spin_moment_μB": 0.16}, "notes_on_the_results": {"notes": ["Relaxed La₅Ge₃: space group P6_3/mcm, 16 atoms in the primitive cell, 30.71 Å³ per atom, 6.17 g/cm³", "Neighbours: La1 has 6 Ge at 3.28 Å and 8 La (2 at 3.48 and 6 at 3.86 Å). La2 has 5 Ge (2 at 3.10, 1 at 3.24 and 2 at 3.71 Å) and 6 La (4 at 3.86 and 2 at 3.91 Å). Ge has 9 La (7 at 3.10 to 3.28 and 2 at 3.71 Å). The shortest Ge–Ge distance is 4.00 Å.", "Formation energy: −0.860 eV per atom, from double hcp La (space group P6_3/mmc) and Ge (space group Fd-3m).", "Magnetism: undecided, since a rougher run with opposed spins, which are slight within the atomic spheres, ended near or below parallel spins and wasn't followed up. The results here are for the lowest of the other states, which is ferromagnetic, with a net moment of 1.58 μB per formula unit (μ₀M = 0.075 T). That doubt is from r²SCAN's search. The moments within atomic spheres, whose radii are about 0.4 of each atom's shortest bond and so grow with it, are La1 0.16, La2 0.11, Ge −0.03 μB. This order is the lowest that a search in r²SCAN found from 13 collinear starts.", "r²SCAN had relaxed the crystal to 30.68 Å³ per atom.", "Band gap (r²SCANh): none, so it is a metal."]}, "run_times": {"this_calculation": ["r²SCAN single point, 16 runs: from 13 s (16 atoms, 36 k-points) to 2.6 min (32 atoms, 40 k-points, spin-polarised, light settings) on 4 vCPUs, summing to 21 min.", "r²SCAN single point, 5 runs: from 15 s (16 atoms, 252 k-points) to 2.2 min (32 atoms, 48 k-points, spin-polarised, light settings) on 16 vCPUs, summing to 5.0 min.", "r²SCAN relaxation (16 atoms, 150 k-points, spin-polarised, 5 steps): 2.5 min on 16 vCPUs (AMD EPYC).", "r²SCAN relaxation (16 atoms, 96 k-points, 5 steps): 34 s on 4 vCPUs (AMD EPYC 9R45).", "r²SCANh single point, 2 runs (16 atoms, 36 k-points): 2.9 min and 8.0 min (spin-polarised) on 16 vCPUs (AMD EPYC).", "r²SCANh relaxation, 2 runs (16 atoms, 36 k-points, 4 steps): 10 min and 16 min (spin-polarised) on 16 vCPUs.", "Together these used 13 vCPU-hours."]}}